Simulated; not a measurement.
{"formula": "AgCu3O2", "space_group": "R-3m", "property": "self-trapping of a carrier as a small polaron", "of": {"carrier": "electron"}, "method": {"name": "r²SCAN supercell at one k-point, searched from several distortions in PBEsol, with the carrier's self-interaction avoided by taking its energy from an orbital of the distorted, neutral cell and its forces from a run with a twentieth of it", "program": "VASP 6.6.1, with our DFT code for the permittivities", "known_error": "In 34 cases in oxides and halides, of which only three were free holes, it agreed with measurement on whether a carrier traps itself."}, "notes": ["A starting distortion around a single atom was calculated for Cu and Ag, and for no other element.", "The remaining notes are on the crystal's structure and ground state.", "r²SCAN binds monovalent Cu in oxides too weakly against divalent Cu and the metal, by about 0.1 eV for each Cu atom in our test against measurement. So it makes Cu₂O unstable against CuO and Cu, though the real one is stable.", "r²SCAN puts Cu's and Ag's filled d levels too high, so such a compound's gap is typically 0.8 to 1.5 eV too narrow, and can close."], "caution": "The crystal's structure or ground state is in some doubt; see the notes after the results.", "structure": {"cell": {"a": 5.671, "c": 9.123}, "sites": [["Ag", "3a", 0, 0, 0], ["Cu", "9e", 0.5, 0, 0], ["O", "6c", 0, 0, 0.2457]], "relaxed_in": "r²SCAN", "starting_structure": "a calculated one from the Open Quantum Materials Database"}, "values": {"trapping_energy_eV": 0.0}, "ground_state": {"method": "r²SCAN", "program": "our DFT code", "energy_above_hull_meV_per_atom": 77, "magnetic_order": "none"}, "notes_on_the_results": {"notes": ["The supercell has 54 atoms, and its images lie 9.8 Å apart. In that cell, at one mean-value k-point, away from Γ, VASP relaxed three starting distortions with PBEsol, in which none bound the electron, and then the likeliest of them with r²SCAN. In r²SCAN, at that k-point, the undistorted cell's lowest empty orbital is 67% on Cu, 18% on O and 15% on Ag, counting only what lies within spheres about the atoms, which would miss much of it if it is s-like.", "No self-trapped electron was found. From the likeliest starting structure it spread too far to count as localised in both functionals, even when the forces that it exerts on the atoms were artificially increased. So the trapping energy is given as 0. A large polaron, wider than the cell, isn't ruled out.", "The remaining notes are on the crystal's structure and ground state.", "The crystal's relaxation moved far from the starting structure."]}, "run_times": {"this_property": ["Our DFT code, r²SCAN single point (6 atoms, 5×5×5 k-mesh): 5 s on 4 vCPUs (Intel Xeon).", "Our DFT code, r²SCAN DFPT Γ-point phonons, permittivity and Born charges with their ground state (6 atoms, 7×7×7 k-mesh, further k-points of its own for the field's response): 22 s on 16 vCPUs (AMD EPYC)."]}}